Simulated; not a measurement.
{"formula": "Bi2ZnO4", "space_group": "C2/m", "property": "Seebeck coefficient against doping and temperature", "of": {"carriers": "electrons"}, "method": {"name": "Boltzmann equation at a constant relaxation time, on HSE06's bands with spin–orbit coupling, as our own script fitted them to its levels and r²SCAN's", "program": "The DFT code and BoltzTraP2 26.3.1", "known_error": "In our only tests with gaps over 1 eV in r²SCAN, on three oxides and TiCoSb, whose gaps reach 2.2 eV, it fell short of all 14 measured coefficients, typically by a third."}, "notes": ["BoltzTraP2 interpolated the bands from 331 k-points that symmetry leaves distinct, and misses further points near the edges by about 1 meV.", "Each mass is that of one parabolic band with as many electrons and the same conductivity or Seebeck coefficient.", "The values without an axis are for grains of all orientations side by side. In so low a symmetry the axes are the conductivity's principal ones, which are found anew at each doping and temperature.", "While one sign of carrier conducts, the coefficient depends on how the relaxation time changes with energy, and not on its length. The second set of values has scattering in proportion to the density of states, which in doped crystals missed measurements by more, nearly always falling short, and sometimes had the wrong sign.", "The highest power factor is sought among the dopings of 10¹⁷ to 10²¹ per cm³ that give the coefficient the carriers' own sign, and leave the Fermi level within 0.5 eV of the gap.", "Doping only moves the Fermi level in the static crystal's bands, which is crude at 10²¹ per cm³. Phonon drag and polarons are left out, and whether the crystal can be so doped or so heated isn't calculated.", "The remaining notes are on the crystal's structure and ground state.", "The gap of an oxide of Zn, Cd, In or tetravalent Sn in r²SCAN is often half the real one."], "caution": "The crystal's structure or ground state is in some doubt; see the notes after the results.", "values": {"net_doping_per_cm3": [1e+18, 1e+19, 1e+20, 1e+21], "seebeck_coefficient_microvolt_per_K": {"300 K": [-460, -267, -107, -25], "600 K": [-558, -361, -177, -54], "900 K": [-614, -416, -226, -84]}, "seebeck_coefficient_with_scattering_by_density_of_states_microvolt_per_K": {"300 K": [-402, -212, -70, -5], "600 K": [-500, -305, -131, -12], "900 K": [-557, -360, -174, -26]}, "seebeck_coefficient_by_axis_microvolt_per_K": {"best conducting": {"300 K": [-460, -267, -105, -27], "600 K": [-554, -358, -172, -56], "900 K": [-606, -409, -229, -84]}, "second": {"300 K": [-463, -270, -110, -19], "600 K": [-562, -365, -180, -46], "900 K": [-618, -420, -217, -74]}, "third": {"300 K": [-444, -250, -99, -40], "600 K": [-557, -362, -189, -81], "900 K": [-637, -440, -256, -117]}}, "conductivity_over_relaxation_time_1e18_per_ohm_m_s": {"300 K": [0.048, 0.48, 4.6, 40], "600 K": [0.046, 0.46, 4.5, 39], "900 K": [0.045, 0.45, 4.4, 38]}, "conductivity_over_relaxation_time_by_axis_1e18_per_ohm_m_s": {"best conducting": {"300 K": [0.07, 0.7, 6.8, 58], "600 K": [0.067, 0.67, 6.5, 57], "900 K": [0.063, 0.63, 6.1, 56]}, "second": {"300 K": [0.064, 0.64, 6.3, 50], "600 K": [0.063, 0.63, 6.2, 49], "900 K": [0.062, 0.62, 6.1, 47]}, "third": {"300 K": [0.01, 0.1, 0.83, 12], "600 K": [0.009, 0.089, 0.85, 12], "900 K": [0.0091, 0.091, 0.91, 12]}}, "fermi_level_above_the_conduction_band_bottom_eV": {"300 K": [-0.07, -0.01, 0.09, 0.41], "600 K": [-0.2, -0.08, 0.07, 0.4], "900 K": [-0.35, -0.17, 0.03, 0.38]}, "conductivity_mass_in_electron_masses": {"300 K": [0.59, 0.59, 0.61, 0.71], "600 K": [0.61, 0.61, 0.62, 0.72], "900 K": [0.63, 0.63, 0.64, 0.74]}, "seebeck_mass_in_electron_masses": {"300 K": [0.77, 0.78, 0.84, 0.83], "600 K": [0.82, 0.83, 0.85, 0.92], "900 K": [0.85, 0.85, 0.86, 0.97]}, "highest_power_factor_over_relaxation_time_1e10_W_per_m_K2_s": {"300 K": 5.3, "600 K": 15, "900 K": 27}, "doping_at_that_power_factor_per_cm3": {"300 K": 9e+19, "600 K": 2e+20, "900 K": 4e+20}, "seebeck_coefficient_at_that_power_factor_microvolt_per_K": {"300 K": -115, "600 K": -135, "900 K": -132}, "gap_of_these_bands_eV": 2.91}, "structure": {"cell": {"a": 10.321, "b": 3.416, "c": 6.657, "beta": 116.09}, "sites": [["Bi", "4i", 0.2024, 0, 0.7278], ["Zn", "2a", 0, 0, 0], ["O", "4i", 0.1691, 0, 0.2997], ["O", "4i", 0.376, 0, 0.0575]], "relaxed_in": "r²SCAN", "starting_structure": "a calculated one from the Materials Project"}, "ground_state": {"method": "r²SCAN", "program": "dft", "energy_above_hull_meV_per_atom": 61, "magnetic_order": "none"}, "notes_on_the_results": {"notes": ["The bands are r²SCAN's, corrected by a fit to HSE06's own levels at 66 k-points. Near the edges the fit misses a point that is left out of it by about 6 meV, on average.", "The bands have a gap of 2.91 eV, against a gap of 2.14 eV in r²SCAN with spin–orbit coupling.", "Within 0.3 eV of their bottom, the conduction bands have minima at the zone-boundary point k = (1, 0, 0) (one valley). Here k is in the reciprocal axes of the conventional cell. Valleys with a barrier of under 15 meV between them count as one.", "The remaining notes are on the crystal's structure and ground state.", "The crystal's relaxation began in space group P-1 with 14 atoms in the primitive cell, and ended within 0.03 Å of the higher symmetry of space group C2/m.", "Another structure of this formula, one built by analogy with a form of ZnSb₂O₄, in space group P4_2/mbc, lies 12 meV per atom below the crystal."]}, "run_times": {"this_property": ["r²SCAN+SOC single point with band energies, 5 runs (7 atoms, 108 k-points): from 8 s (bands at 17 k-points) to 21 s (bands at 149 k-points) on 16 vCPUs (Intel Xeon), summing to 72 s.", "r²SCAN+SOC single point with band energies (7 atoms, 108 k-points, bands at 7 k-points): 22 s on 4 vCPUs (Intel Xeon).", "Gaussian-process model of a hybrid's correction to the bands, 3 runs: 1 to 2 s each on 4 vCPUs (AMD EPYC), summing to 5 s.", "HSE06+SOC single point with band energies, 2 runs (7 atoms, 54 k-points, light settings): 37 s (bands at 26 k-points) and 59 s (bands at 20 k-points) on 16 vCPUs (Intel Xeon).", "BoltzTraP2, band interpolation and Boltzmann transport (7 atoms, 5 bands, 331 irreducible k-points): 6 s on 4 vCPUs (AMD EPYC).", "BoltzTraP2, band interpolation and search for valleys (7 atoms, 5 bands, 331 irreducible k-points): 4 s on 4 vCPUs (AMD EPYC).", "Together these used 47 vCPU-minutes."]}}